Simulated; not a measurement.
{"material": "amorphous SiO₂/largely crystalline HfO₂ with an oxide layer of 75% Dy and 25% B", "family": "dipole layers between amorphous silica and largely crystalline hafnia", "design": {"dopant": "Dy", "codopant": "B", "share": 25}, "added_cations_1e14_per_cm2": {"B": 1.81, "Dy": 5.44}, "method": "Learned potentials made this structure. NEP89 quenched the two films, and PET-MAD relaxed them, and then, with every mass set to 25 u, melted the middle of the stack at 5000 K, held it at 3200 K for 4.5 ps, cooled it to 1400 K in 9 ps and then to 100 K, and relaxed it. r²SCAN in our DFT code at 500 eV (PAW, Γ point, dipole correction) then relaxed it for up to 12 steps, towards 0.12 eV/Å. Atoms tagged 0 stayed where the potentials put them, and those tagged 2 moved as one body. The undoped stacks' and crystalline oxides' values were calculated beforehand in our DFT code, with the same PAW files. A threshold shift is the vacuum step of a blank, which is the same stack with a layer of HfO₂, less this stack's. The learned potential is poor for open 4f shells, so it melted Y in place of Dy, and only the DFT relaxation tells the two apart. There Dy is trivalent, with its 4f electrons held in the core, so their levels are left out of the gap.", "check_against_measurements": "This method missed its check: for six elements, differences between mean shifts were 0.32 V off, where 0.25 was allowed and predicting no change gives 0.44. That supports a large change's direction, and not its size. The other quantities are unchecked. No measured shift was compared for B. Measured with Dy alone, in other stacks: about −0.25 V from a 1 nm cap, of which an unknown share reached the interface (Van Elshocht et al., Journal of Vacuum Science and Technology B 27, 209, 2009).", "limits": "There is no silicon channel, gate metal or fixed charge, and the layer was put at the interface by hand. The potentials have no explicit long-range electrostatics. PET-MAD's energies favour large dipoles more than r²SCAN's do, so it probably exaggerates differences between layers. The slab's free faces can set its gap. The melt's height is fixed by an assumed volume for each oxide, which the added thickness mostly repeats.", "note": "This is one small glass. Its step scatters from glass to glass by 0.6 to 1.2 V, depending on the layer, so only the mean of many is a prediction. A state's shares are as our DFT code divides it among the atoms, and another division would give other shares.", "caution": "Some of these results are doubtful; see the notes after them.", "zero_of_the_shifts": "The blank only adds HfO₂ to HfO₂, which should shift nothing, yet its vacuum step lies 0.26 ± 0.05 V from that of the stack with no layer, for an unknown cause. So the zero of these shifts is unsure by about that much, and those from the blank were mostly more negative than the measured ones. This layer's mean shift is negative from the blank and positive from the stack with no layer, so the calculation doesn't show which way it moves a threshold.", "threshold_shift_of_all_cells_V": {"mean": -0.259, "standard_error": 0.069, "cells": 128, "mean_from_the_stack_with_no_layer": 0.006}, "r2SCAN": {"vacuum_step_hafnia_less_silica_eV": -1.536, "slab_gap_eV": 3.887, "highest_filled_state_shares": {"Si": 0.0, "O": 0.94, "Hf": 0.03, "Dy": 0.02, "B": 0.01}, "lowest_empty_state_shares": {"Si": 0.0, "O": 0.4, "Hf": 0.6, "Dy": 0.0, "B": 0.0}, "threshold_shift_V": -0.07, "largest_force_left_eV_per_angstrom": 0.087, "dopants": {"B": {"effective_coordination_number": 2.96, "oxygen_bond_angstrom": 1.382, "share_of_its_oxygens_on_Si": 0.17, "share_of_its_oxygens_on_Hf": 0.83}, "Dy": {"effective_coordination_number": 5.52, "oxygen_bond_angstrom": 2.283, "share_of_its_oxygens_on_Si": 0.39, "share_of_its_oxygens_on_Hf": 0.65}}, "Si_O_Si_bridges": 43, "oxygens_on_one_Si": 10, "O_O_bonds": 0}, "structure_from_the_learned_potentials": {"cell_angstrom": [10.5, 10.5, 29.0], "elements": "Si Si O O Si O O Si O Si Si Si O O O O Si Si O O O O Si O O O O O Si O Si O O O O O Si O Si O Si O O O O O O O O O Si O Si Si Si Si O Si O O O O O Si Si O O O O O O Si O Hf O Hf O O O O O O O O O Hf O Hf Hf O O O O O O Hf Hf O Hf Hf O O O O O O Hf Hf O Hf Hf Hf O O Hf O Hf O O Hf O Hf O O Hf Hf O Hf O O O O O O Hf O O O O Hf O Hf O O O O Dy O O O O Dy O B Dy O Dy Dy Dy O O O O B", "tags": "01100001000110100010110101011010010101101011100000010111000111101101010122212111112121121221121211112112222111212221222222221211222111221122111111111111111111111111", "positions_angstrom": [[4.136, 7.156, 6.265], [9.642, 9.761, 13.248], [6.163, 5.064, 11.3], [8.192, 3.64, 8.583], [0.783, 10.255, 5.917], [3.46, 0.611, 8.949], [5.888, 6.121, 8.483], [3.649, 7.203, 13.291], [10.328, 5.417, 7.861], [1.398, 2.364, 6.41], [1.23, 7.497, 5.836], [6.582, 6.361, 12.174], [9.199, 9.405, 11.672], [1.045, 3.868, 5.986], [3.254, 4.956, 10.733], [9.166, 0.664, 8.782], [3.33, 0.616, 7.341], [4.938, 7.411, 8.88], [5.781, 3.097, 13.039], [4.761, 0.127, 6.802], [7.465, 2.801, 10.989], [3.01, 6.231, 14.433], [5.347, 4.935, 7.461], [3.058, 0.701, 11.661], [4.253, 4.158, 8.37], [7.747, 5.791, 13.217], [7.31, 9.97, 7.018], [1.455, 6.551, 9.726], [9.008, 7.903, 11.046], [4.71, 5.647, 6.145], [8.673, 3.496, 10.161], [0.608, 2.029, 7.791], [0.932, 1.259, 5.281], [1.045, 0.536, 9.965], [3.703, 7.352, 7.823], [4.915, 2.907, 10.553], [5.804, 9.42, 7.086], [2.452, 2.704, 9.886], [9.259, 5.531, 12.571], [8.168, 1.87, 6.636], [10.498, 1.465, 9.182], [9.794, 10.191, 6.513], [0.752, 9.474, 13.441], [9.355, 0.754, 13.824], [2.513, 7.046, 12.11], [0.265, 6.257, 5.392], [1.03, 7.616, 7.465], [5.348, 8.243, 6.018], [2.071, 10.156, 6.935], [5.714, 8.797, 8.59], [7.937, 3.423, 7.009], [10.032, 2.648, 10.167], [8.584, 0.428, 7.26], [2.567, 1.089, 10.215], [3.709, 3.699, 9.828], [2.787, 6.49, 10.622], [6.418, 3.913, 6.833], [10.377, 4.962, 6.299], [2.784, 7.264, 5.408], [4.15, 7.338, 10.269], [9.884, 6.976, 12.101], [9.107, 4.757, 11.141], [9.003, 2.621, 15.75], [0.256, 6.779, 8.63], [6.079, 3.453, 11.504], [7.425, 7.425, 11.227], [2.973, 2.084, 6.712], [9.576, 7.557, 9.522], [0.846, 8.879, 5.065], [10.184, 5.158, 13.85], [8.918, 4.305, 6.054], [10.097, 1.502, 15.121], [3.621, 0.273, 23.87], [10.241, 7.27, 22.407], [6.107, 2.021, 22.107], [8.658, 5.396, 19.874], [6.105, 5.52, 22.114], [7.239, 0.263, 15.948], [6.792, 4.327, 16.802], [9.856, 0.158, 20.118], [4.467, 7.291, 20.176], [4.386, 4.219, 16.358], [0.856, 9.019, 22.115], [4.883, 3.782, 20.329], [0.853, 5.521, 22.12], [0.556, 7.221, 17.862], [0.959, 2.133, 14.475], [2.328, 2.022, 23.499], [3.9, 2.007, 16.371], [8.87, 3.77, 23.876], [8.83, 2.026, 21.911], [1.957, 5.908, 18.734], [9.743, 8.948, 18.038], [3.583, 2.028, 21.915], [1.54, 8.812, 18.938], [10.241, 3.771, 22.404], [7.179, 1.987, 16.712], [2.194, 2.868, 16.868], [1.027, 3.958, 18.236], [3.988, 2.032, 19.7], [6.106, 9.02, 22.112], [9.988, 7.24, 20.186], [10.225, 3.901, 20.298], [3.582, 9.019, 21.918], [3.619, 3.77, 23.873], [8.828, 5.52, 21.919], [2.327, 5.519, 23.504], [3.292, 9.303, 19.781], [2.597, 3.56, 19.454], [8.695, 8.792, 19.786], [2.327, 9.019, 23.502], [0.552, 0.16, 18.287], [8.87, 0.273, 23.866], [8.868, 7.27, 23.877], [7.576, 9.019, 23.5], [5.142, 5.59, 18.157], [10.244, 0.271, 22.398], [6.428, 3.769, 23.925], [3.578, 5.52, 21.917], [7.578, 2.022, 23.496], [3.618, 7.27, 23.872], [4.994, 0.271, 22.401], [6.431, 0.272, 23.925], [1.178, 3.769, 23.931], [3.706, 5.341, 19.705], [7.576, 5.519, 23.502], [2.45, 0.664, 19.104], [8.966, 2.238, 19.802], [1.181, 0.272, 23.925], [1.178, 7.273, 23.935], [6.428, 7.271, 23.928], [4.711, 0.235, 20.338], [7.903, 1.414, 18.415], [4.284, 8.878, 18.163], [4.99, 3.77, 22.4], [8.83, 9.017, 21.917], [7.664, 3.745, 19.793], [7.417, 6.988, 19.743], [0.856, 2.022, 22.112], [4.991, 7.268, 22.401], [3.376, 0.175, 15.768], [5.872, 7.625, 18.492], [7.182, 9.154, 18.556], [9.714, 5.322, 18.171], [3.567, 8.723, 13.844], [5.232, 6.888, 12.904], [0.49, 7.461, 14.511], [5.673, 2.198, 15.212], [0.056, 2.157, 18.476], [1.682, 7.884, 16.347], [3.664, 2.562, 14.165], [2.469, 0.372, 13.668], [9.605, 7.068, 16.217], [5.457, 4.688, 17.042], [9.017, 4.962, 16.019], [6.052, 7.746, 16.502], [3.832, 8.534, 16.04], [2.12, 4.155, 14.932], [8.044, 8.895, 16.32], [8.994, 8.66, 14.246], [10.492, 0.429, 16.32], [0.755, 4.913, 16.37], [5.071, 1.934, 17.965], [5.056, 2.644, 14.092]]}, "structure_after_r2SCAN": {"cell_angstrom": [10.5, 10.5, 29.0], "elements": "Si Si O O Si O O Si O Si Si Si O O O O Si Si O O O O Si O O O O O Si O Si O O O O O Si O Si O Si O O O O O O O O O Si O Si Si Si Si O Si O O O O O Si Si O O O O O O Si O Hf O Hf O O O O O O O O O Hf O Hf Hf O O O O O O Hf Hf O Hf Hf O O O O O O Hf Hf O Hf Hf Hf O O Hf O Hf O O Hf O Hf O O Hf Hf O Hf O O O O O O Hf O O O O Hf O Hf O O O O Dy O O O O Dy O B Dy O Dy Dy Dy O O O O B", "tags": "01100001000110100010110101011010010101101011100000010111000111101101010122212111112121121221121211112112222111212221222222221211222111221122111111111111111111111111", "positions_angstrom": [[4.136, 7.156, 6.265], [9.858, 9.662, 13.127], [6.277, 5.006, 11.154], [8.192, 3.64, 8.583], [0.783, 10.255, 5.917], [3.46, 0.611, 8.949], [5.888, 6.121, 8.483], [3.821, 7.122, 13.171], [10.328, 5.417, 7.861], [1.398, 2.364, 6.41], [1.23, 7.497, 5.836], [6.705, 6.292, 12.032], [9.284, 9.386, 11.586], [1.045, 3.868, 5.986], [3.312, 4.94, 10.708], [9.166, 0.664, 8.782], [3.33, 0.616, 7.341], [4.938, 7.411, 8.88], [5.939, 3.124, 12.989], [4.761, 0.127, 6.802], [7.549, 2.719, 10.95], [3.374, 6.172, 14.41], [5.347, 4.935, 7.461], [3.142, 0.648, 11.615], [4.253, 4.158, 8.37], [7.847, 5.742, 13.088], [7.31, 9.97, 7.018], [1.444, 6.521, 9.734], [9.066, 7.9, 10.969], [4.71, 5.647, 6.145], [8.726, 3.457, 10.12], [0.608, 2.029, 7.791], [0.932, 1.259, 5.281], [1.065, 0.505, 9.954], [3.703, 7.352, 7.823], [4.966, 2.867, 10.528], [5.804, 9.42, 7.086], [2.477, 2.69, 9.916], [9.353, 5.502, 12.445], [8.168, 1.87, 6.636], [10.518, 1.432, 9.174], [9.794, 10.191, 6.513], [0.957, 9.314, 13.232], [9.653, 0.664, 13.692], [2.542, 6.909, 12.143], [0.265, 6.257, 5.392], [1.03, 7.616, 7.465], [5.348, 8.243, 6.018], [2.071, 10.156, 6.935], [5.714, 8.797, 8.59], [7.937, 3.423, 7.009], [10.091, 2.628, 10.151], [8.584, 0.428, 7.26], [2.58, 1.071, 10.214], [3.748, 3.665, 9.825], [2.786, 6.452, 10.608], [6.418, 3.913, 6.833], [10.377, 4.962, 6.299], [2.784, 7.264, 5.408], [4.116, 7.353, 10.256], [9.967, 6.945, 11.972], [9.16, 4.757, 11.015], [9.332, 2.41, 15.673], [0.256, 6.779, 8.63], [6.173, 3.407, 11.428], [7.497, 7.406, 11.12], [2.973, 2.084, 6.712], [9.584, 7.591, 9.438], [0.846, 8.879, 5.065], [10.29, 5.103, 13.691], [8.918, 4.305, 6.054], [10.431, 1.35, 14.995], [3.982, -0.039, 23.623], [10.602, 6.958, 22.16], [6.468, 1.709, 21.86], [8.979, 5.079, 19.636], [6.465, 5.208, 21.867], [7.612, 0.044, 15.726], [7.097, 4.077, 16.554], [10.219, -0.146, 19.905], [4.82, 6.982, 19.952], [4.708, 3.996, 16.033], [1.216, 8.707, 21.867], [5.23, 3.485, 20.081], [1.214, 5.209, 21.873], [0.845, 6.924, 17.658], [1.274, 2.023, 14.374], [2.689, 1.709, 23.252], [4.211, 1.675, 16.192], [9.23, 3.457, 23.628], [9.191, 1.714, 21.664], [2.288, 5.619, 18.517], [10.046, 8.696, 17.813], [3.944, 1.716, 21.668], [1.858, 8.519, 18.746], [10.601, 3.458, 22.157], [7.49, 1.725, 16.549], [2.593, 2.652, 16.749], [1.348, 3.685, 18.059], [4.311, 1.741, 19.482], [6.466, 8.708, 21.864], [10.323, 6.942, 19.927], [10.569, 3.606, 20.056], [3.942, 8.706, 21.671], [3.98, 3.458, 23.626], [9.188, 5.208, 21.671], [2.688, 5.207, 23.256], [3.618, 9.012, 19.552], [2.903, 3.281, 19.312], [9.025, 8.503, 19.549], [2.687, 8.707, 23.255], [0.904, -0.142, 18.05], [9.23, -0.039, 23.618], [9.229, 6.958, 23.63], [7.936, 8.707, 23.252], [5.425, 5.294, 17.895], [10.604, -0.041, 22.151], [6.789, 3.457, 23.678], [3.939, 5.208, 21.67], [7.938, 1.709, 23.248], [3.979, 6.958, 23.625], [5.354, -0.041, 22.153], [6.791, -0.04, 23.678], [1.539, 3.457, 23.684], [4.031, 5.038, 19.483], [7.936, 5.207, 23.255], [2.807, 0.372, 18.841], [9.319, 1.91, 19.557], [1.541, -0.041, 23.678], [1.539, 6.96, 23.687], [6.788, 6.959, 23.68], [5.048, -0.06, 20.098], [8.252, 1.047, 18.21], [4.586, 8.564, 17.941], [5.351, 3.458, 22.152], [9.19, 8.704, 21.67], [8.017, 3.42, 19.514], [7.763, 6.665, 19.452], [1.216, 1.71, 21.864], [5.351, 6.956, 22.154], [3.607, -0.117, 15.695], [6.184, 7.324, 18.259], [7.467, 8.867, 18.377], [10.042, 5.031, 17.945], [3.758, 8.648, 13.678], [5.364, 6.832, 12.728], [0.693, 7.303, 14.306], [5.984, 1.892, 15.021], [0.41, 1.853, 18.26], [1.91, 7.686, 16.154], [3.938, 2.257, 14.056], [2.644, 0.203, 13.605], [9.872, 6.83, 16.041], [5.769, 4.438, 16.77], [9.322, 4.724, 15.807], [6.357, 7.471, 16.285], [4.053, 8.221, 15.854], [2.636, 4.016, 14.899], [8.308, 8.635, 16.159], [9.252, 8.539, 14.124], [10.88, 0.202, 16.095], [1.098, 4.694, 16.18], [5.422, 1.677, 17.754], [5.319, 2.435, 13.976]]}, "notes_on_the_results": {"known_limit": "Where our DFT code holds a lanthanide's 4f shell in the core, it uses pslibrary's PAW files with an added f projector. That projector was set by agreement with VASP, so a repeat in VASP isn't wholly independent. "}, "run_times": ["melt and quench of 2 cells with the learned potential PET-MAD, 64 runs (164 atoms): 3,274 to 5,510 s each on 4 vCPUs (AMD EPYC).", "r²SCAN relaxation in our DFT code, 128 runs (164 atoms): 138 to 979 s each on 16 vCPUs (AMD EPYC, Intel Xeon).", "HSE06 single point in our DFT code, 4 runs (164 atoms): 504 to 807 s each on 16 vCPUs (AMD EPYC)."]}